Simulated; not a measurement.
{"series": "Responses to fields and strains: HfO2, in a cell of 32 formula units, as a film at +1% strain", "what_changes": "the film's plane", "about": "These values are gathered from the members' own records, and the series may have further members that aren't given here. A pair of members is compared in the methods that have both. The methods disagree on it if two put it in opposite orders, each by more than any stated margin, and it's otherwise too close to tell if one is within that margin. Signs are counted likewise. A percentage is null where the mean size is within the margin. Agreement between methods doesn't show that they're right.", "quantities": [{"quantity": "the polar phase's static permittivity normal to the film", "methods_and_checks": ["DFT, for one domain at 0 K, from structures that the learned potential PET-MAD proposed. Each functional has its own relaxations. Against measurements, the static permittivity of stress-free cells in r²SCAN+rVV10 had errors of −31 to +145% (8 values) in HfO2 and its alloys and −11 to +27% (6 values) in ZrO2 and its alloys."], "members": [{"member": "(001)", "r²SCAN+rVV10": 22.0, "r²SCAN": 22.9, "PBEsol": 23.0, "LDA": 21.5}, {"member": "(111)", "r²SCAN+rVV10": 21.1, "r²SCAN": 21.8, "PBEsol": 22.4, "LDA": 21.3}, {"member": "(011)", "r²SCAN+rVV10": 22.5, "r²SCAN": 23.4, "PBEsol": 24.0, "LDA": 22.6}, {"member": "(101)", "r²SCAN+rVV10": 20.1, "r²SCAN": 20.7, "PBEsol": 21.1, "LDA": 20.0}], "agreement": {"margin": 0.2, "all methods": {"on_each_member's_sign": {"agree": 4, "disagree": 0}, "on_each_pair's_order": {"agree": 5, "disagree": 0, "too_close_to_tell": 1}}, "r²SCAN against r²SCAN+rVV10": {"on_each_member's_sign": {"agree": 4, "disagree": 0}, "on_each_pair's_order": {"agree": 6, "disagree": 0}, "mean_difference": 0.775, "mean_absolute_difference_as_percent_of_the_mean_size": 3.6, "mean_absolute_difference_in_changes_between_members_as_percent_of_their_mean_size": 13.6}, "PBEsol against r²SCAN+rVV10": {"on_each_member's_sign": {"agree": 4, "disagree": 0}, "on_each_pair's_order": {"agree": 6, "disagree": 0}, "mean_difference": 1.2, "mean_absolute_difference_as_percent_of_the_mean_size": 5.6, "mean_absolute_difference_in_changes_between_members_as_percent_of_their_mean_size": 22.2}, "LDA against r²SCAN+rVV10": {"on_each_member's_sign": {"agree": 4, "disagree": 0}, "on_each_pair's_order": {"agree": 5, "disagree": 0, "too_close_to_tell": 1}, "mean_difference": -0.075, "mean_absolute_difference_as_percent_of_the_mean_size": 1.1, "mean_absolute_difference_in_changes_between_members_as_percent_of_their_mean_size": 28.4}}}, {"quantity": "the polar phase's e33, in C/m²", "methods_and_checks": ["DFT, for one domain at 0 K, from structures that the learned potential PET-MAD proposed. Each functional has its own relaxations. Signs are for an axis along the polarisation, as counted from the fluorite structure. This quantity wasn't checked against measurements in HfO2 or ZrO2."], "members": [{"member": "(001)", "r²SCAN+rVV10": -1.69, "r²SCAN": -1.62, "PBEsol": -1.64, "LDA": -1.74}, {"member": "(111)", "r²SCAN+rVV10": -1.34, "r²SCAN": -1.27, "PBEsol": -1.28, "LDA": -1.37}, {"member": "(011)", "r²SCAN+rVV10": -1.48, "r²SCAN": -1.42, "PBEsol": -1.42, "LDA": -1.5}, {"member": "(101)", "r²SCAN+rVV10": -1.36, "r²SCAN": -1.28, "PBEsol": -1.3, "LDA": -1.39}], "agreement": {"margin": 0.015, "all methods": {"on_each_member's_sign": {"agree": 4, "disagree": 0}, "on_each_pair's_order": {"agree": 5, "disagree": 0, "too_close_to_tell": 1}}, "r²SCAN against r²SCAN+rVV10": {"on_each_member's_sign": {"agree": 4, "disagree": 0}, "on_each_pair's_order": {"agree": 5, "disagree": 0, "too_close_to_tell": 1}, "mean_difference": 0.07, "mean_absolute_difference_as_percent_of_the_mean_size": 4.8, "mean_absolute_difference_in_changes_between_members_as_percent_of_their_mean_size": 5.1}, "PBEsol against r²SCAN+rVV10": {"on_each_member's_sign": {"agree": 4, "disagree": 0}, "on_each_pair's_order": {"agree": 6, "disagree": 0}, "mean_difference": 0.0575, "mean_absolute_difference_as_percent_of_the_mean_size": 3.9, "mean_absolute_difference_in_changes_between_members_as_percent_of_their_mean_size": 2.6}, "LDA against r²SCAN+rVV10": {"on_each_member's_sign": {"agree": 4, "disagree": 0}, "on_each_pair's_order": {"agree": 6, "disagree": 0}, "mean_difference": -0.0325, "mean_absolute_difference_as_percent_of_the_mean_size": 2.2, "mean_absolute_difference_in_changes_between_members_as_percent_of_their_mean_size": 7.7}}}, {"quantity": "the polar phase's d33 with its plane clamped, in pm/V", "methods_and_checks": ["DFT, for one domain at 0 K, from structures that the learned potential PET-MAD proposed. Each functional has its own relaxations. Signs are for an axis along the polarisation, as counted from the fluorite structure. This quantity wasn't checked against measurements in HfO2 or ZrO2."], "members": [{"member": "(001)", "r²SCAN+rVV10": -4.34, "r²SCAN": -4.12, "PBEsol": -4.39, "LDA": -4.52}, {"member": "(111)", "r²SCAN+rVV10": -1.46, "r²SCAN": -1.68, "PBEsol": -1.37, "LDA": -1.07}, {"member": "(011)", "r²SCAN+rVV10": -1.95, "r²SCAN": -1.96, "PBEsol": -1.87, "LDA": -1.73}, {"member": "(101)", "r²SCAN+rVV10": -2.85, "r²SCAN": -3.19, "PBEsol": -2.88, "LDA": -2.45}], "agreement": {"margin": 0.05, "all methods": {"on_each_member's_sign": {"agree": 4, "disagree": 0}, "on_each_pair's_order": {"agree": 6, "disagree": 0}}, "r²SCAN against r²SCAN+rVV10": {"on_each_member's_sign": {"agree": 4, "disagree": 0}, "on_each_pair's_order": {"agree": 6, "disagree": 0}, "mean_difference": -0.0875, "mean_absolute_difference_as_percent_of_the_mean_size": 7.5, "mean_absolute_difference_in_changes_between_members_as_percent_of_their_mean_size": 19.8}, "PBEsol against r²SCAN+rVV10": {"on_each_member's_sign": {"agree": 4, "disagree": 0}, "on_each_pair's_order": {"agree": 6, "disagree": 0}, "mean_difference": 0.0225, "mean_absolute_difference_as_percent_of_the_mean_size": 2.4, "mean_absolute_difference_in_changes_between_members_as_percent_of_their_mean_size": 5.6}, "LDA against r²SCAN+rVV10": {"on_each_member's_sign": {"agree": 4, "disagree": 0}, "on_each_pair's_order": {"agree": 6, "disagree": 0}, "mean_difference": 0.208, "mean_absolute_difference_as_percent_of_the_mean_size": 11.2, "mean_absolute_difference_in_changes_between_members_as_percent_of_their_mean_size": 20.0}}}]}